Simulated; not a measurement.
{"formula": "Hf2AlSn3", "space_group": "Amm2", "property": "optical response and colour of a metal", "method": {"name": "r²SCAN", "program": "dft", "known_error": "In our tests on 21 metals, its reflectance near 633 nm missed the measured one by 4 percentage points in the median, but by 19 to 28 in copper, TiN and AuAl₂, and in an earlier test by 38 in VN."}, "notes": ["The spectrum is that of independent particles, without local fields or spin–orbit coupling. The free electrons' damping isn't calculated, but taken as 0.1 eV. The transitions between bands are smeared by 0.1 eV, and their lifetimes, which would smooth peaks and dips, are left out.", "A reflectance is a flat surface's at normal incidence, and the colour is that of its mirror reflection in daylight. They and ε are means over polarisations. The film is free-standing and has that mean ε, and the sunlight is AM1.5G. The sphere is far smaller than the wavelength, and a value for a range is a mean over photon energy. The dip is the lowest clear local minimum from 390 to 750 nm, and its place is only rough.", "The lowest plasmon is taken as the first energy at which ε₁ rises through zero with an ε₂ under 2, or under 5 if that zero is sharp. The strongest peak of energy loss can lie far higher. Over 8 eV ε₁ often grazes zero, so the plasmon can be many eV wide, and another zero could have counted. Its energy hasn't been tested against measurement."], "structure": {"cell": {"a": 4.109, "b": 4.034, "c": 15.442}, "sites": [["Hf", "2a", 0, 0, 0], ["Hf", "2b", 0.5, 0, 0.2046], ["Al", "2a", 0, 0, 0.3504], ["Sn", "2a", 0, 0, 0.6722], ["Sn", "2b", 0.5, 0, 0.5323], ["Sn", "2b", 0.5, 0, 0.8537]], "relaxed_in": "r²SCAN", "starting_structure": "a guess, made by putting other elements into a structure that a learned potential had relaxed, and scaling its cell"}, "values": {"unscreened_plasma_energy_of_free_electrons_eV": 3.52, "least_unscreened_plasma_energy_over_polarisations_eV": 2.78, "polarisation_of_plasmon_and_onset": "along b", "lowest_plasmon_eV": 15.96, "interband_onset_eV": null, "reflectance_percent": {"450 nm": 54, "550 nm": 52, "633 nm": 53, "650 nm": 53}, "permittivity_at_633_nm": {"ε1": 8.8, "ε2": 25}, "dip_in_reflectance": {"wavelength_nm": 540, "reflectance_percent": 52}, "interband_ε2": {"0.5 eV": 41, "0.75 eV": 36, "1 eV": 28, "1.25 eV": 28, "1.5 eV": 26, "2 eV": 25, "3 eV": 22, "5 eV": 12}, "colour_CIELAB": {"L*": 78, "a*": 1, "b*": -1, "C*": 1}, "sunlight_absorbed_by_an_opaque_piece_percent": 44, "daylight_through_a_10_nm_film_percent": 18, "width_of_hyperbolic_range_eV": 0.0, "absorption_of_a_small_sphere_in_water_um2_per_um3": {"400 to 700 nm": 9.7, "700 to 1350 nm": 4.4}, "mean_interband_ε2_from_800_to_2500_nm": 31}, "ground_state": {"method": "r²SCAN", "program": "dft", "energy_above_hull_meV_per_atom": 45, "magnetic_order": "none"}, "notes_on_the_results": {"notes": ["The free electrons' plasma energy is 3.52 eV (3.0 along a, 4.5 along b and 2.8 along c). The plasmon is given for light polarised along b, where the crystal conducts best. That polarisation's ε₁ first rises through zero at 1.07 eV, but with an ε₂ of 23 that is too damped to count as a plasmon. The lowest zero that is sharp, or has little loss, is the plasmon at 15.96 eV.", "For light polarised along b, the ε₂ of the transitions between bands is already over 1 at 0.3 eV, the lowest energy that is looked at, so no onset is given. A clear window, in which it stays under 1 just above the plasmon, is looked for only where the plasmon lies under 5 eV.", "At 633 nm, depending on the polarisation, it reflects 52% along a, 53% along b and 55% along c, a contrast of 3 points.", "The absorption of a small sphere of it in water has no strong, clear peak between 0.5 and 5 eV, but rises to 41 μm² per μm³ by 5 eV. The sphere's plasmon needs ε₁ near −3.5 and a small ε₂.", "From 2.53 eV to 3.39 eV, ε₁ is negative for one polarisation and positive for another, and that is the widest of several such stretches. But to count as hyperbolic it has to be larger in size than ε₂ in both, and no such range is 0.05 eV wide. Within that stretch it comes nearest at 2.72 eV, where ε is 8.3 + 22i along a, 4.0 + 22i along b and −3.3 + 24i along c."]}, "run_times": {"this_property": ["r²SCAN single point with independent-particle optics (6 atoms, 540 k-points, 270-point k-mesh for the optics, 96 bands, k·p interpolation between the k-points): 1.7 min on 4 vCPUs (AMD EPYC)."]}}